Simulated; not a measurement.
{"material": "P6/mmm TaB₂(10-12) on Im-3m Fe(100)", "family": "joints between two conductors", "design": {"substrate": "Fe", "film": "TaB2", "fit": 1}, "method": "One abrupt interface between two stoichiometric slabs in vacuum, at 0 K, with the film strained to the substrate. Indices are on the axes of each space group's standard setting. Each crystal was relaxed beforehand in r²SCAN+rVV10 in VASP. The learned potential PET-MAD ranked its faces and endings, and with D3 chose the arrangement, and but for magnetic metals and some other magnets set the film's thinning and inner displacements and each slab's far face, which DFT holds as they are. r²SCAN+rVV10 in our DFT code (PAW, 480 eV, dipole correction) relaxed up to 6 Å on each side of the interface, and the same atoms of each slab alone, for up to three pairs of endings. The values are those of the pair with the highest work of separation less the cost of its two cuts, which is the potential's less what the bare slabs gain in DFT.", "check_against_measurements": {"summary": "The works were compared with published values for 30 pairs. The 6 pairs of solid elements, whose values rest on estimated surface energies, were 0.27 J/m² off (root mean square), but the 24 of a metal on a carbide, nitride or boride, mostly measured as liquid drops and then raised by 28% (the median by which the solid metals' calculated surface energies exceed their liquids' measured surface tensions), were 1.3 J/m² too high on average, and their differences hardly beat predicting none (1.15 against 1.26 J/m²). The work functions of 41 faces, nearly all of elements, were 0.31 eV off, and 0.11 eV too low on average. Works between other compounds, and the distance, are unchecked. About a fifth of the library was added after this comparison: most of its magnets, ordered alloys and semimetals, every crystal of over 24 atoms, and those with Pr, Nd or a noble gas.", "properties": {"work of separation": {"bar": "missed, with an error in a change of 1.18 J/m², against a bar of 0.45 and 1.44 for predicting no change", "least_change_taken_as_resolved": "1.45 J/m²"}, "contact potential": {"bar": "missed, with an error in a change of 0.41 eV, against a bar of 0.30 and 0.82 for predicting no change", "least_change_taken_as_resolved": "0.45 eV"}}}, "warnings": ["Nothing tests how far the two crystals would react in time, or whether this interface could be grown. Other faces, endings or oxygen contents can give very different values."], "substrate": {"formula": "Fe", "space_group": "Im-3m", "lattice_lengths_A": [2.855, 2.855, 2.855], "face": "(100)", "cells_in_the_ending": 1, "outer_planes_before_relaxing": "Fe, Fe at 1.4 Å, Fe at 2.9 Å", "bare_work_function_eV": 3.82}, "film": {"formula": "TaB2", "space_group": "P6/mmm", "lattice_lengths_A": [3.082, 3.082, 3.31], "face": "(10-12)", "cells_in_the_ending": 1, "outer_planes_before_relaxing": "Ta, B at 0.5 Å, B at 0.9 Å, Ta at 1.4 Å", "on_the_relaxed_bare_face": "each element's outermost atom lies at a depth of 0.0 Å for Ta and 0.1 Å for B", "note": "The lattice lengths are the unstrained crystal's, and the bare levels the strained film's.", "bare_work_function_eV": 4.11}, "fit": "2 cells of TaB₂(10-12) on 5 of Fe(100), with [10-1-1] along [02-1], in 40.8 Å² and 93 atoms; the film is strained by +3.6% and +1.6% in the plane and −1.0% along its normal", "values": {"work_of_separation_J_per_m2": 4.28, "shortest_distance_across_A": 2.02, "contact_potential_eV": 0.29}, "standard_errors": {}, "definitions": {"work_of_separation_J_per_m2": "The energy to part the interface into two relaxed slabs, with the film still strained.", "shortest_distance_across_A": "The shortest distance between an atom of the substrate and one of the film.", "contact_potential_eV": "The film's work function less the substrate's, on the bare faces that join."}, "search": ["the learned potential PET-MAD, with D3's dispersion, relaxed 32 placings of 2 pairs of endings, and has a work of separation of 5.37 J/m² for this one", "TaB₂ ends, before relaxing and in one cell of its face, in Ta, B at 0.5 Å, B at 0.9 Å, Ta at 1.4 Å", "the potential has no spin, and was given Cr in place of Fe", "in the search, ferromagnetic Fe kept its bulk's structure throughout"], "other_endings": ["in the same DFT with TaB₂ ending in B, B at 0.5 Å, Ta at 0.9 Å, B at 1.4 Å, which ranks 0.55 J/m² behind: contact potential +1.18 eV and work of separation 3.73 J/m², with a bare work function of 5.00 eV for TaB₂ and B–Fe nearest across (its joined cell's furthest atom, of Fe, moved 0.41 Å; less sure, for an unsettled relaxation)"], "bonding": "shortest distance across 2.02 Å (B–Fe, the film's atom first); contacts within 1.17 times their covalent radii and 0.7 Å of both atoms' shortest: B–Fe 17.2 per nm² at 2.02–2.46 Å, Ta–Fe 22.1 per nm² at 2.40–3.05 Å", "structure": {"cell_A": [[2.855, 5.71, 0.0], [-5.71, 2.855, 0.0], [0.0, 0.0, 38.4]], "symbols": "Fe Fe Fe Fe Fe Fe Fe Fe Fe Fe Fe Fe Fe Fe Fe Fe Fe Fe Fe Fe Fe Fe Fe Fe Fe Fe Fe Fe Fe Fe Fe Fe Fe Fe Fe Fe Fe Fe Fe Fe Fe Fe Fe Fe Fe B B Ta B B Ta B B Ta B B Ta B B Ta B B Ta B B Ta B B Ta B B Ta B B Ta B B Ta B B Ta B B Ta B B Ta B B Ta B B Ta", "substrate_atoms": 45, "positions_from_the_learned_potential_A": [[-2.86, 2.86, 7.54], [-1.43, 4.28, 8.97], [-2.86, 2.86, 10.4], [-1.43, 4.28, 11.83], [-2.86, 2.86, 13.25], [-1.43, 4.28, 14.68], [-2.86, 2.86, 16.11], [-1.43, 4.28, 17.54], [-2.86, 2.86, 18.96], [-2.86, 5.71, 7.54], [-1.43, 7.14, 8.97], [-2.86, 5.71, 10.4], [-1.43, 7.14, 11.83], [-2.86, 5.71, 13.25], [-1.43, 7.14, 14.68], [-2.86, 5.71, 16.11], [-1.43, 7.14, 17.54], [-2.86, 5.71, 18.96], [0.0, 0.0, 7.54], [-4.28, 4.28, 8.97], [0.0, 0.0, 10.4], [-4.28, 4.28, 11.83], [0.0, 0.0, 13.25], [-4.28, 4.28, 14.68], [0.0, 0.0, 16.11], [-4.28, 4.28, 17.54], [0.0, 0.0, 18.96], [0.0, 2.86, 7.54], [1.43, 4.28, 8.97], [0.0, 2.86, 10.4], [1.43, 4.28, 11.83], [0.0, 2.86, 13.25], [1.43, 4.28, 14.68], [0.0, 2.86, 16.11], [1.43, 4.28, 17.54], [0.0, 2.86, 18.96], [0.0, 5.71, 7.54], [-1.43, 1.43, 8.97], [0.0, 5.71, 10.4], [-1.43, 1.43, 11.83], [0.0, 5.71, 13.25], [-1.43, 1.43, 14.68], [0.0, 5.71, 16.11], [-1.43, 1.43, 17.54], [0.0, 5.71, 18.96], [-2.43, 4.65, 30.86], [-3.5, 6.08, 30.6], [-4.52, 4.04, 30.06], [-2.78, 7.51, 29.84], [1.84, 6.05, 29.39], [-2.08, 5.35, 28.71], [-3.18, 3.15, 28.29], [-4.25, 4.59, 27.83], [-2.47, 8.14, 27.4], [-3.54, 5.99, 26.91], [1.09, 4.55, 26.45], [-2.85, 3.81, 26.01], [-1.08, 7.35, 25.54], [-5.02, 3.04, 25.07], [-3.26, 6.57, 24.62], [-4.33, 4.42, 24.14], [0.29, 2.96, 23.68], [-3.6, 2.26, 23.22], [-1.86, 5.78, 22.79], [-2.93, 7.23, 22.39], [-4.0, 5.04, 21.85], [-5.12, 2.97, 21.32], [-0.49, 1.41, 20.72], [1.35, 4.84, 20.66], [0.43, 3.22, 30.86], [-0.64, 4.65, 30.6], [-1.67, 2.61, 30.06], [0.07, 6.09, 29.84], [-1.01, 7.48, 29.39], [0.78, 3.93, 28.71], [-0.33, 1.72, 28.29], [-1.39, 3.16, 27.83], [0.39, 6.71, 27.4], [-0.69, 4.57, 26.91], [-1.77, 5.98, 26.45], [0.01, 2.39, 26.01], [1.78, 5.93, 25.53], [-2.16, 1.62, 25.07], [-0.4, 5.15, 24.62], [-1.47, 3.0, 24.13], [-2.55, 4.4, 23.69], [-0.79, 0.84, 23.19], [0.98, 4.34, 22.84], [-0.07, 5.77, 22.35], [-1.18, 3.6, 21.79], [-2.22, 1.45, 21.24], [-3.34, 2.9, 21.0], [-1.52, 6.61, 20.66]], "relaxed_positions_A": [[-2.86, 2.86, 7.54], [-1.43, 4.28, 8.97], [-2.86, 2.86, 10.4], [-1.43, 4.28, 11.83], [-2.86, 2.86, 13.25], [-1.43, 4.28, 14.69], [-2.84, 2.76, 16.09], [-1.53, 4.12, 17.45], [-2.55, 2.71, 19.16], [-2.86, 5.71, 7.54], [-1.43, 7.14, 8.97], [-2.86, 5.71, 10.4], [-1.43, 7.14, 11.83], [-2.86, 5.71, 13.25], [-1.43, 7.13, 14.67], [-2.82, 5.78, 16.13], [-1.54, 7.36, 17.67], [-3.01, 5.29, 19.18], [0.0, 0.0, 7.54], [-4.28, 4.28, 8.97], [0.0, 0.0, 10.4], [-4.28, 4.28, 11.83], [0.0, 0.0, 13.25], [-4.26, 4.3, 14.67], [-0.0, 0.03, 16.06], [-4.24, 4.31, 17.39], [0.57, 0.91, 19.38], [0.0, 2.86, 7.54], [1.43, 4.28, 8.97], [0.0, 2.86, 10.4], [1.43, 4.28, 11.83], [0.0, 2.86, 13.25], [1.42, 4.29, 14.69], [0.03, 2.88, 16.11], [1.54, 4.37, 17.72], [0.07, 3.23, 19.2], [0.0, 5.71, 7.54], [-1.43, 1.43, 8.97], [0.0, 5.71, 10.4], [-1.43, 1.43, 11.83], [0.0, 5.71, 13.25], [-1.42, 1.42, 14.67], [-0.01, 5.73, 16.17], [-1.28, 1.34, 17.68], [-0.46, 5.6, 18.72], [-2.64, 5.23, 30.76], [-3.71, 6.66, 30.51], [-4.73, 4.62, 29.96], [-2.99, 8.09, 29.74], [1.63, 6.63, 29.29], [-2.29, 5.94, 28.61], [-3.39, 3.73, 28.19], [-4.46, 5.17, 27.73], [-2.68, 8.72, 27.3], [-3.76, 6.57, 26.81], [0.88, 5.13, 26.36], [-3.06, 4.39, 25.91], [-1.29, 7.94, 25.45], [-5.22, 3.64, 24.99], [-3.45, 7.18, 24.53], [-4.53, 5.03, 24.06], [0.09, 3.57, 23.57], [-3.83, 2.86, 23.17], [-2.06, 6.39, 22.68], [-3.15, 7.79, 22.24], [-4.23, 5.66, 21.78], [-5.3, 3.49, 21.38], [-0.7, 2.05, 20.79], [1.17, 5.65, 20.47], [0.21, 3.8, 30.76], [-0.86, 5.23, 30.51], [-1.88, 3.19, 29.96], [-0.14, 6.67, 29.74], [-1.23, 8.06, 29.29], [0.57, 4.51, 28.61], [-0.54, 2.3, 28.19], [-1.6, 3.74, 27.73], [0.17, 7.29, 27.3], [-0.9, 5.15, 26.81], [-1.98, 6.56, 26.36], [-0.21, 2.97, 25.91], [1.57, 6.52, 25.45], [-2.37, 2.22, 25.0], [-0.6, 5.76, 24.52], [-1.67, 3.6, 24.05], [-2.76, 5.0, 23.58], [-0.98, 1.43, 23.16], [0.78, 4.96, 22.67], [-0.28, 6.38, 22.22], [-1.37, 4.22, 21.73], [-2.44, 2.09, 21.28], [-3.55, 3.54, 20.82], [-1.71, 7.1, 20.5]], "largest_force_eV_per_A": 0.078}, "run_times": ["structure search with the learned potential PET-MAD and D3 (93 atoms): 126 s on 16 vCPUs (AMD EPYC).", "r²SCAN+rVV10 relaxation of a slab in our DFT code, 8 runs (45 to 93 atoms): 69 to 4,388 s each on 16 vCPUs (AMD EPYC, Intel Xeon).", "r²SCAN+rVV10 single point of a slab in our DFT code, 5 runs (45 to 93 atoms): 30 to 1,851 s each on 16 vCPUs (AMD EPYC, Intel Xeon)."]}